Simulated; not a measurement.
{"material": "amorphous Sc₀.₆Zr₀.₄O₁.₇ on monolayer WSe₂", "family": "amorphous insulators on monolayer channels", "design": {"channel": "WSe2", "host": "Sc", "guest": "Zr", "share": 0.4, "nitrogen": 0}, "what": "one periodic stack of partly crystallised Sc₀.₆Zr₀.₄O₁.₇ and monolayer WSe₂, with two interfaces", "formula": "Sc28W12Zr19H8O84Se24", "method": "A stack is periodic, with one perfect trigonal prismatic sheet of 12 formula units between the two faces of a film of the insulator. The film was melted and quenched alone by the learned potential PET-MAD, with every mass set to 25 u, and four hydrogens on each face, which extra anions balance (two H₂O in an oxide). Restraints kept it within 21 Å, the anions apart, and each hydrogen on an anion near its face. That potential, with D3's dispersion, laid the sheet on the film and set the stack's height. Then r²SCAN+rVV10 relaxed its atoms for up to about eight steps at Γ, and r²SCAN at one other k-point lined up the sheet and the film's middle by the potentials at their atoms. The insulator's edges are medians over 6 cells of the glass alone, which PET-MAD quenched and r²SCAN relaxed. They are from PBE0 with 1/ε∞ of exact exchange, in one snapshot of PET-MAD's zero-point and 300 K vibrations. The sheet is cut from the 2H crystal, as r²SCAN+rVV10 relaxes that. Its edges are the free sheet's in HSE06, each moved as spin–orbit coupling moves r²SCAN's. The code is our DFT code, but for the crystal, the spin–orbit shifts and the glass's ε∞, which are VASP's.", "check_against_measurements": {"summary": "This method failed its check, against 20 barriers for holes by photoemission on MoS₂ and WS₂ of one or more layers. A change of insulator was 1.31 eV off (root mean square), where 0.5 was allowed and predicting no change gives 1.28. The values were 1.0 eV off, and the worst, one each of TiO₂ and ZnO, 2.5 eV. Three changes of channel on silica were 0.95 eV off, against 0.57. Six conduction edges by internal photoemission were from 0.4 eV too low to 1.4 eV too high. These figures are from before hydrogen was tethered to the anions in the melt. The channel's gap, which the barrier for electrons subtracts, is unchecked, as are the density, the permittivity and the bonds.", "properties": {}}, "caveats": ["The barriers rest on the dipoles of the film's faces, which the potential and the assumed amount of hydrogen set, and the standard errors leave that out. The potential feels no long-range field, and nothing keeps a film unpolarised. So a stack's barriers are for the film's middle, between faces whose own can differ by 2 eV. An insulator that is grown on a sheet may meet it quite differently, and its screening of the sheet's gap isn't included.", "A stack has a gap if r²SCAN gives it over 0.3 eV at its one k-point. The others are averaged in, and the mean is unsound if they are the majority.", "By our own rule, a cell is partly crystallised if its cations' strongest Bragg peak is over half a perfect crystal's. Glassy ones have 0.15 to 0.4 of it, and some lie between.", "The hybrid's gaps of these glasses can miss those of real films by about 2 eV either way. Silica's is 9.9 eV against a measured 8.9 (Afanas'ev and Stesmans, 2000).", "The quick quench leaves defects in some films, such as molecules of water, or silicon with under four anions."], "this_stack": {"electron_barrier_ev": 1.804, "hole_barrier_ev": 2.069, "r2scan_gap_at_one_k_point_ev": 2.263}, "mean_of_all_stacks": {"electron_barrier_ev": 1.567, "hole_barrier_ev": 2.307, "percent_with_a_gap": 100.0}, "partly_crystallised": true, "strongest_bragg_peak_of_the_cations": 0.546, "closest_pair_across_without_hydrogen": {"atoms": "Se–O", "angstrom": 2.98}, "hydrogens_on_no_anion": 0, "oxygens_with_two_or_more_hydrogens": 0, "quench_ps": 15.0, "structure_from_learned_potential": {"lattice_angstrom": [[11.424, 0.0, 0.0], [-5.712, 9.894, 0.0], [0.0, 0.0, 23.534]], "sites_fractional": [["W", 0.162, 0.6499, 0.0645], ["Se", 0.8281, 0.3161, 0.9945], ["Se", 0.8302, 0.317, 0.1356], ["W", 0.3276, 0.9815, 0.0645], ["Se", 0.9946, 0.6493, 0.9947], ["Se", 0.9958, 0.6512, 0.1353], ["W", 0.1634, 0.1503, 0.0636], ["Se", 0.8293, 0.8169, 0.9934], ["Se", 0.8291, 0.8188, 0.1329], ["W", 0.3292, 0.483, 0.0641], ["Se", 0.9976, 0.1513, 0.9924], ["Se", 0.9974, 0.1496, 0.1342], ["W", 0.495, 0.8161, 0.0646], ["Se", 0.1619, 0.483, 0.9936], ["Se", 0.1624, 0.4826, 0.1349], ["W", 0.4958, 0.3173, 0.0647], ["Se", 0.163, 0.9831, 0.9929], ["Se", 0.1626, 0.984, 0.1351], ["W", 0.6615, 0.6499, 0.0641], ["Se", 0.3304, 0.3173, 0.9933], ["Se", 0.329, 0.3167, 0.135], ["W", 0.8313, 0.9857, 0.0635], ["Se", 0.4956, 0.6502, 0.9934], ["Se", 0.4956, 0.6497, 0.1349], ["W", 0.6636, 0.1496, 0.0653], ["Se", 0.3284, 0.8156, 0.9934], ["Se", 0.3282, 0.8156, 0.1354], ["W", 0.8287, 0.4834, 0.065], ["Se", 0.4959, 0.1489, 0.9954], ["Se", 0.4956, 0.1487, 0.1343], ["W", 0.9969, 0.818, 0.0642], ["Se", 0.6628, 0.483, 0.994], ["Se", 0.6623, 0.4845, 0.1353], ["W", 0.9961, 0.3156, 0.0642], ["Se", 0.6634, 0.984, 0.9949], ["Se", 0.6634, 0.9824, 0.1352], ["Sc", 0.567, 0.6314, 0.598], ["O", 0.2386, 0.2234, 0.6], ["O", 0.5421, 0.0503, 0.5386], ["Sc", 0.677, 0.4136, 0.6049], ["O", 0.4789, 0.2567, 0.6171], ["Zr", 0.4868, 0.0352, 0.4484], ["O", 0.852, 0.4045, 0.5738], ["O", 0.9331, 0.3437, 0.3498], ["Zr", 0.9727, 0.6226, 0.8281], ["O", 0.6515, 0.8151, 0.8014], ["Zr", 0.976, 0.7159, 0.6812], ["O", 0.7254, 0.907, 0.3592], ["O", 0.8025, 0.5182, 0.6854], ["Sc", 0.0658, 0.9256, 0.349], ["Sc", 0.3051, 0.3543, 0.7851], ["O", 0.1101, 0.3375, 0.7946], ["O", 0.3997, 0.9274, 0.3768], ["O", 0.4124, 0.7037, 0.3578], ["O", 0.6853, 0.2458, 0.6457], ["Zr", 0.3321, 0.8259, 0.846], ["O", 0.5775, 0.5036, 0.659], ["Sc", 0.0851, 0.5153, 0.7193], ["O", 0.7341, 0.8275, 0.5867], ["Sc", 0.7717, 0.3161, 0.4931], ["O", 0.3101, 0.8474, 0.4838], ["Zr", 0.6668, 0.5517, 0.7407], ["Sc", 0.8435, 0.8648, 0.7821], ["Sc", 0.1871, 0.9182, 0.5016], ["Sc", 0.2947, 0.8928, 0.7207], ["O", 0.0133, 0.0404, 0.7844], ["Sc", 0.2625, 0.1708, 0.4196], ["Sc", 0.8625, 0.789, 0.5353], ["O", 0.8104, 0.9342, 0.4896], ["O", 0.4178, 0.2956, 0.7358], ["Sc", 0.346, 0.6864, 0.629], ["O", 0.5548, 0.5408, 0.331], ["Sc", 0.0804, 0.4244, 0.4145], ["Sc", 0.6919, 0.8051, 0.4297], ["O", 0.9824, 0.1954, 0.423], ["O", 0.3712, 0.8704, 0.6442], ["O", 0.9731, 0.7961, 0.6073], ["O", 0.5158, 0.1846, 0.3672], ["O", 0.652, 0.1736, 0.7736], ["Zr", 0.9877, 0.1315, 0.5028], ["O", 0.2051, 0.2944, 0.7091], ["Sc", 0.8525, 0.2348, 0.6102], ["O", 0.3326, 0.6575, 0.8287], ["O", 0.6974, 0.4123, 0.3094], ["O", 0.0347, 0.9881, 0.5388], ["Zr", 0.8789, 0.1092, 0.3456], ["Sc", 0.3726, 0.7137, 0.4854], ["O", 0.8162, 0.15, 0.5299], ["Sc", 0.499, 0.3368, 0.3303], ["Sc", 0.3826, 0.2252, 0.5414], ["Sc", 0.7518, 0.6072, 0.3119], ["Sc", 0.6629, 0.007, 0.8037], ["O", 0.2216, 0.592, 0.5552], ["O", 0.2807, 0.0209, 0.5781], ["O", 0.971, 0.4637, 0.4741], ["O", 0.2821, 0.6131, 0.7104], ["O", 0.4557, 0.8779, 0.7684], ["O", 0.9783, 0.0211, 0.3229], ["O", 0.6886, 0.1732, 0.4346], ["O", 0.2627, 0.5056, 0.4598], ["O", 0.5244, 0.9467, 0.8763], ["Sc", 0.7415, 0.9035, 0.6659], ["O", 0.561, 0.2244, 0.8685], ["Sc", 0.3999, 0.5265, 0.3839], ["O", 0.157, 0.5905, 0.2654], ["O", 0.1383, 0.7438, 0.8705], ["Zr", 0.6104, 0.4989, 0.4748], ["O", 0.922, 0.4382, 0.7835], ["Zr", 0.2568, 0.7217, 0.3245], ["O", 0.8438, 0.6833, 0.8001], ["O", 0.1757, 0.8579, 0.298], ["Sc", 0.7212, 0.2759, 0.3579], ["Sc", 0.5524, 0.9086, 0.3344], ["Zr", 0.4628, 0.175, 0.7828], ["O", 0.5441, 0.7399, 0.6743], ["O", 0.0513, 0.2939, 0.5608], ["O", 0.6803, 0.0239, 0.624], ["O", 0.922, 0.715, 0.3593], ["O", 0.8642, 0.4836, 0.8862], ["O", 0.8006, 0.1593, 0.8555], ["O", 0.7943, 0.0219, 0.7388], ["O", 0.6057, 0.3325, 0.5197], ["O", 0.4417, 0.2111, 0.2581], ["O", 0.1357, 0.9152, 0.69], ["O", 0.1091, 0.961, 0.4307], ["O", 0.9685, 0.0581, 0.6555], ["Zr", 0.001, 0.1659, 0.7312], ["Zr", 0.4605, 0.7007, 0.7609], ["O", 0.4169, 0.8838, 0.2757], ["O", 0.561, 0.8862, 0.4592], ["O", 0.7058, 0.5873, 0.5565], ["O", 0.4844, 0.747, 0.5581], ["O", 0.3583, 0.1062, 0.4717], ["Zr", 0.3718, 0.3454, 0.6586], ["O", 0.8056, 0.7642, 0.7063], ["O", 0.0932, 0.6932, 0.7503], ["Sc", 0.0355, 0.5693, 0.5562], ["O", 0.9406, 0.3121, 0.6901], ["Zr", 0.9435, 0.6224, 0.4288], ["O", 0.3524, 0.5012, 0.6193], ["O", 0.0638, 0.6093, 0.6445], ["O", 0.5317, 0.6276, 0.4506], ["O", 0.4855, 0.5325, 0.772], ["Zr", 0.6588, 0.9476, 0.5404], ["O", 0.6657, 0.3958, 0.7788], ["O", 0.3311, 0.2304, 0.8386], ["O", 0.1123, 0.6258, 0.3891], ["O", 0.4455, 0.4356, 0.5353], ["Sc", 0.3803, 0.0402, 0.3094], ["O", 0.2011, 0.2387, 0.4898], ["O", 0.8215, 0.7136, 0.2437], ["O", 0.204, 0.4212, 0.3479], ["O", 0.7003, 0.1058, 0.3191], ["Sc", 0.772, 0.3336, 0.7196], ["O", 0.4346, 0.3647, 0.4131], ["O", 0.7851, 0.6908, 0.4562], ["Zr", 0.494, 0.0693, 0.6227], ["O", 0.4327, 0.0829, 0.7043], ["O", 0.2591, 0.1089, 0.341], ["Zr", 0.1103, 0.0118, 0.6203], ["Zr", 0.2487, 0.4153, 0.5412], ["O", 0.7546, 0.4515, 0.4296], ["O", 0.9509, 0.2061, 0.2609], ["O", 0.017, 0.7153, 0.5063], ["Zr", 0.7653, 0.3071, 0.8462], ["Sc", 0.0761, 0.4027, 0.2879], ["O", 0.3176, 0.9811, 0.8033], ["H", 0.5134, 0.2406, 0.2306], ["H", 0.138, 0.8228, 0.261], ["H", 0.8441, 0.8066, 0.2433], ["H", 0.8712, 0.1871, 0.2395], ["H", 0.5239, 0.27, 0.8901], ["H", 0.567, 0.9822, 0.9126], ["H", 0.2564, 0.1487, 0.8536], ["H", 0.0627, 0.3297, 0.8295]]}, "structure_after_r2scan": {"lattice_angstrom": [[11.424, 0.0, 0.0], [-5.712, 9.894, 0.0], [0.0, 0.0, 23.534]], "sites_fractional": [["W", 0.1589, 0.5909, 0.0706], ["Se", 0.8255, 0.2585, 0.999], ["Se", 0.8255, 0.2576, 0.1407], ["W", 0.3251, 0.9234, 0.0702], ["Se", 0.9936, 0.5916, 0.9995], ["Se", 0.9924, 0.5921, 0.1416], ["W", 0.1588, 0.0913, 0.0694], ["Se", 0.826, 0.7574, 0.9979], ["Se", 0.8243, 0.7577, 0.1395], ["W", 0.3258, 0.4247, 0.0696], ["Se", 0.9926, 0.0915, 0.9979], ["Se", 0.9917, 0.0895, 0.1402], ["W", 0.4931, 0.7586, 0.0695], ["Se", 0.1586, 0.4243, 0.999], ["Se", 0.1583, 0.423, 0.1413], ["W", 0.4916, 0.2576, 0.0702], ["Se", 0.1591, 0.9244, 0.9988], ["Se", 0.1586, 0.9248, 0.1409], ["W", 0.6585, 0.5909, 0.0691], ["Se", 0.3258, 0.2581, 0.9985], ["Se", 0.3244, 0.2578, 0.1407], ["W", 0.8254, 0.9246, 0.0688], ["Se", 0.4923, 0.5915, 0.9983], ["Se", 0.4929, 0.5918, 0.1405], ["W", 0.6594, 0.09, 0.0697], ["Se", 0.3252, 0.7573, 0.999], ["Se", 0.3264, 0.7574, 0.1412], ["W", 0.8265, 0.4254, 0.07], ["Se", 0.4916, 0.0905, 0.0], ["Se", 0.4928, 0.0899, 0.1406], ["W", 0.9923, 0.7578, 0.0697], ["Se", 0.6589, 0.4237, 0.9989], ["Se", 0.6591, 0.4252, 0.1407], ["W", 0.9921, 0.2569, 0.0697], ["Se", 0.6592, 0.9246, 0.9977], ["Se", 0.6598, 0.924, 0.1409], ["Sc", 0.5677, 0.6459, 0.5942], ["O", 0.2369, 0.2376, 0.595], ["O", 0.5398, 0.0672, 0.5355], ["Sc", 0.676, 0.4262, 0.6027], ["O", 0.4774, 0.2717, 0.611], ["Zr", 0.4875, 0.0608, 0.4452], ["O", 0.8487, 0.417, 0.573], ["O", 0.9395, 0.3597, 0.3471], ["Zr", 0.9673, 0.6346, 0.8282], ["O", 0.6443, 0.8312, 0.8011], ["Zr", 0.9676, 0.7294, 0.6824], ["O", 0.7425, 0.9261, 0.3576], ["O", 0.7959, 0.5258, 0.6866], ["Sc", 0.052, 0.9198, 0.3405], ["Sc", 0.3088, 0.374, 0.7805], ["O", 0.1151, 0.362, 0.7842], ["O", 0.4095, 0.9467, 0.3752], ["O", 0.4162, 0.72, 0.3648], ["O", 0.6799, 0.2576, 0.6453], ["Zr", 0.3233, 0.8373, 0.8428], ["O", 0.5787, 0.5197, 0.6544], ["Sc", 0.0833, 0.5303, 0.7191], ["O", 0.7324, 0.8419, 0.584], ["Sc", 0.7795, 0.3395, 0.4899], ["O", 0.3186, 0.8668, 0.4814], ["Zr", 0.6539, 0.5512, 0.7396], ["Sc", 0.8334, 0.8723, 0.7823], ["Sc", 0.1884, 0.9285, 0.4982], ["Sc", 0.2899, 0.9087, 0.7185], ["O", 0.0053, 0.0483, 0.7827], ["Sc", 0.2327, 0.175, 0.4072], ["Sc", 0.867, 0.8076, 0.5349], ["O", 0.8151, 0.9545, 0.4883], ["O", 0.4492, 0.3399, 0.7327], ["Sc", 0.3484, 0.7024, 0.6252], ["O", 0.5653, 0.5619, 0.3301], ["Sc", 0.0838, 0.4489, 0.4141], ["Sc", 0.6987, 0.8222, 0.4283], ["O", 0.9752, 0.2331, 0.4318], ["O", 0.3711, 0.8855, 0.6432], ["O", 0.9635, 0.8137, 0.6099], ["O", 0.5222, 0.2039, 0.3655], ["O", 0.645, 0.184, 0.7708], ["Zr", 0.9881, 0.1514, 0.5053], ["O", 0.2098, 0.2849, 0.7075], ["Sc", 0.8463, 0.2473, 0.6098], ["O", 0.3229, 0.6705, 0.8232], ["O", 0.7022, 0.4329, 0.3063], ["O", 0.0406, 0.0027, 0.5353], ["Zr", 0.8868, 0.1327, 0.3551], ["Sc", 0.3809, 0.734, 0.4771], ["O", 0.814, 0.1648, 0.5308], ["Sc", 0.5015, 0.3511, 0.3274], ["Sc", 0.3774, 0.2392, 0.5336], ["Sc", 0.7568, 0.6294, 0.3067], ["Sc", 0.6574, 0.0198, 0.803], ["O", 0.2224, 0.6066, 0.5545], ["O", 0.2817, 0.0352, 0.5757], ["O", 0.9786, 0.4912, 0.4741], ["O", 0.2793, 0.6242, 0.7057], ["O", 0.4514, 0.8935, 0.7649], ["O", 0.0283, 0.0812, 0.3582], ["O", 0.6927, 0.194, 0.4331], ["O", 0.2675, 0.5237, 0.458], ["O", 0.5129, 0.956, 0.8776], ["Sc", 0.7386, 0.9157, 0.664], ["O", 0.5502, 0.2213, 0.869], ["Sc", 0.4003, 0.5354, 0.3833], ["O", 0.1639, 0.596, 0.2659], ["O", 0.1327, 0.757, 0.8707], ["Zr", 0.625, 0.5205, 0.4741], ["O", 0.9213, 0.4512, 0.7836], ["Zr", 0.2634, 0.7329, 0.3234], ["O", 0.8372, 0.6926, 0.7995], ["O", 0.1815, 0.8619, 0.2955], ["Sc", 0.728, 0.2967, 0.355], ["Sc", 0.5625, 0.9247, 0.3357], ["Zr", 0.4622, 0.1909, 0.7788], ["O", 0.541, 0.7537, 0.6709], ["O", 0.0527, 0.3152, 0.5611], ["O", 0.674, 0.035, 0.6221], ["O", 0.9173, 0.7072, 0.3549], ["O", 0.8598, 0.4945, 0.8868], ["O", 0.7916, 0.1722, 0.8534], ["O", 0.7911, 0.0347, 0.7366], ["O", 0.6053, 0.3448, 0.5152], ["O", 0.4557, 0.2237, 0.2557], ["O", 0.1307, 0.9276, 0.6885], ["O", 0.094, 0.9166, 0.4238], ["O", 0.9656, 0.0714, 0.6521], ["Zr", 0.9984, 0.1744, 0.7284], ["Zr", 0.4568, 0.7179, 0.7569], ["O", 0.4261, 0.8899, 0.276], ["O", 0.5692, 0.9055, 0.4551], ["O", 0.7093, 0.6017, 0.5538], ["O", 0.4851, 0.7615, 0.5531], ["O", 0.3421, 0.1163, 0.4638], ["Zr", 0.374, 0.3577, 0.6534], ["O", 0.7945, 0.7721, 0.7063], ["O", 0.0904, 0.7079, 0.7507], ["Sc", 0.0367, 0.5817, 0.5574], ["O", 0.9378, 0.3243, 0.6889], ["Zr", 0.9614, 0.6603, 0.4299], ["O", 0.3543, 0.5142, 0.6166], ["O", 0.0545, 0.622, 0.6453], ["O", 0.5409, 0.6393, 0.448], ["O", 0.4844, 0.555, 0.7733], ["Zr", 0.6576, 0.9634, 0.5374], ["O", 0.6676, 0.4067, 0.7835], ["O", 0.3258, 0.2403, 0.8302], ["O", 0.1245, 0.6497, 0.3903], ["O", 0.4459, 0.449, 0.5311], ["Sc", 0.3877, 0.0508, 0.3068], ["O", 0.1963, 0.252, 0.486], ["O", 0.8944, 0.8286, 0.2724], ["O", 0.2066, 0.4332, 0.348], ["O", 0.7043, 0.1219, 0.3212], ["Sc", 0.7721, 0.3442, 0.7191], ["O", 0.4088, 0.3612, 0.4024], ["O", 0.7986, 0.7166, 0.4553], ["Zr", 0.4897, 0.0823, 0.6189], ["O", 0.4198, 0.1017, 0.7004], ["O", 0.2575, 0.1043, 0.3349], ["Zr", 0.1114, 0.026, 0.6181], ["Zr", 0.2495, 0.431, 0.5384], ["O", 0.7655, 0.4778, 0.4303], ["O", 0.9603, 0.1958, 0.2694], ["O", 0.0202, 0.7325, 0.5131], ["Zr", 0.7575, 0.3219, 0.8459], ["Sc", 0.0823, 0.4069, 0.2865], ["O", 0.3146, 0.9961, 0.8005], ["H", 0.537, 0.2562, 0.2335], ["H", 0.146, 0.8279, 0.2581], ["H", 0.8736, 0.888, 0.2509], ["H", 0.8831, 0.1708, 0.2452], ["H", 0.5098, 0.2606, 0.8926], ["H", 0.5341, 0.0369, 0.8993], ["H", 0.2479, 0.1566, 0.8426], ["H", 0.0691, 0.3664, 0.8179]]}, "definitions": "The barrier for holes is the channel's valence edge less the insulator's, and that for electrons is the insulator's conduction edge less the channel's. By our own rule, the glass's valence edge passes over one filled level for every 20 anions, which in oxides usually puts it 0.2 to 0.7 eV under the highest, and with nitrogen can put it further. Its conduction edge passes over up to as many empty levels that are spread over fewer than ten atoms.", "run_times": ["r²SCAN and HSE06 on the channel in our DFT code, 2 runs (3 to 12 atoms): 24 to 45 s each on 16 vCPUs (AMD EPYC, Intel Xeon).", "melt, quench and vibrations of the glass with PET-MAD, 6 runs (108 atoms): 1,836 to 2,384 s each on 4 vCPUs (AMD EPYC).", "r²SCAN relaxation of the glass in our DFT code, 6 runs (108 atoms): 117 to 609 s each on 16 vCPUs (AMD EPYC, Intel Xeon).", "levels of the glass in our DFT code, once with HSE06 and twice with dielectric-dependent PBE0, 6 runs (108 atoms): 247 to 283 s each on 16 vCPUs (AMD EPYC).", "melt and quench of the film with PET-MAD, 16 runs (139 atoms): 2,027 to 5,339 s each on 4 vCPUs (AMD EPYC).", "relaxation of the sheet on the film with PET-MAD and D3, 16 runs (175 atoms): 503 to 1,194 s each on 4 vCPUs (AMD EPYC).", "r²SCAN+rVV10 relaxation of the stack in our DFT code, 16 runs (175 atoms): 86 to 347 s each on 16 vCPUs (AMD EPYC)."]}